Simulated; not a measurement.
{"formula": "Ti3NiIr2Zn2Al", "space_group": "Amm2", "property": "magnetic ground state among collinear orders", "method": {"name": "r²SCAN", "program": "dft", "known_error": "On metals of V to Ni other than oxides and halides in our tests, it told rightly whether a magnet has a net moment or is an antiferromagnet in 82 of 96, made strong magnets' net moments 14% too large on average, and gave moments to 13 of 22 that have no magnetic order. Its competing phases and elements may have used any of our builds. Put on one zero, their energies agreed within 0.13 meV per atom in nine of ten, but about one magnetic run in fifty ended in another state."}, "notes": ["The moments are spins alone, and a site's is that within a sphere whose radius is about 0.4 of its atom's shortest bond.", "The values with spin–orbit coupling rest on a further run, with no atom moved and the spins started along c. All the others leave it out.", "Moments that are too large can reverse the polarisation's sign, as they do in iron.", "In our tests r²SCAN made most magnetic metals' net moments too large, a few by over half. A weak moment can be several times too large, and even a large one may not be real."], "caution": "Some of these results are doubtful; see the notes after them.", "structure": {"cell": {"a": 2.938, "b": 12.421, "c": 7.13}, "sites": [["Ti", "2a", 0, 0, 0], ["Ti", "4d", 0, 0.1974, 0.4292], ["Ni", "2a", 0, 0, 0.618], ["Ir", "4e", 0.5, 0.1632, 0.1242], ["Zn", "4e", 0.5, 0.1363, 0.7543], ["Al", "2b", 0.5, 0, 0.3544]], "relaxed_in": "r²SCAN", "starting_structure": "a calculated one from the Open Quantum Materials Database"}, "values": {"magnetic_order": "ferromagnetic", "kind_of_order_is_decided_in_this_method": false, "net_moment_μB_per_formula_unit": 0.19, "magnetisation_T": 0.017, "site_moments_μB": {"Ni": 0.17}, "spin_polarisation_at_fermi_level_percent": -1, "with_spin_orbit": {"net_spin_moment_μB_per_formula_unit": 0.08}, "without_it_on_the_same_k_points": {"net_spin_moment_μB_per_formula_unit": 0.12}, "list_of_orders": [{"order": "parallel spins", "energy_meV_per_magnetic_atom": 0}, {"order": "spins opposed in none of the Ni–Ni pairs at 7.13 Å and all at 7.16 Å", "energy_meV_per_magnetic_atom": 1.1}, {"order": "spins opposed in all of the Ni–Ni pairs at 7.13 Å and half at 7.16 Å", "energy_meV_per_magnetic_atom": 1.4}, {"order": "no moments", "energy_meV_per_magnetic_atom": 4.6}]}, "ground_state": {"method": "r²SCAN", "program": "dft", "energy_above_hull_meV_per_atom": 30}, "notes_on_the_results": {"notes": ["By their coarse meshes of k-points, the list's energies can be several meV off.", "The polarisation is averaged over about 0.1 eV, and is negative since it favours the minority spin.", "The magnetic order is undecided, since the lowest states are too close to rank with confidence. The values are for one of them. DFT often gives a metal weak moments that the real one lacks, so this one's may not be real.", "This is the lowest state found from eight collinear starts. The list's distances and energies, per Ni, are from rougher runs with fewer k-points, on the structure relaxed from parallel spins. With the full k-points, and relaxed only where that promised a gain, the best other state lies within 0.1 meV per Ni of it."]}}